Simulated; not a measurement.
{"formula": "CoMoSeO6", "space_group": "P2_12_12", "property": "band gap", "method": {"name": "HSE06, without phonons or spin–orbit coupling", "program": "dft", "known_error": "In our tests on 44 magnetic insulators of 3d metals, HSE06 missed the measured gap, mostly an edge of absorption, by 0.7 eV on average, and was usually too wide."}, "notes": ["HSE06's band edges were sought on its k-mesh, at points where the ground state's bands lie at or near their edges, and where its own levels pointed to a narrower gap. So a place that symmetry doesn't fix is usually taken from those bands, and is only rough.", "Excitations within a partly filled d shell can absorb light far below this gap.", "Coordinates of k are in the reciprocal axes of the conventional cell.", "The remaining notes are on the crystal's structure and ground state.", "r²SCAN+U+rVV10 can choose the wrong magnetic order, or give one to a crystal that really has none."], "values": {"band_gap_eV": 3.79, "gap_type": "indirect", "valence_top_at": "Γ", "conduction_bottom_at": "near k = (0.45, 0, 0.5)", "least_direct_gap_eV": 4.03, "least_direct_gap_at": "near k = (0.45, 0, 0.5)", "sizes_of_the_largest_moments_within_atomic_spheres_μB": {"Co": 2.62}}, "structure": {"cell": {"a": 4.942, "b": 5.094, "c": 8.712}, "sites": [["Co", "2a", 0, 0, 0.0267], ["Mo", "2b", 0, 0.5, 0.6807], ["Se", "2b", 0, 0.5, 0.2333], ["O", "4c", 0.1692, 0.2853, 0.5661], ["O", "4c", 0.2075, 0.6721, 0.1095], ["O", "4c", 0.2469, 0.1921, 0.2047]], "relaxed_in": "r²SCAN+U+rVV10 (U = 2.3 eV on Co and 2.7 eV on Mo)", "starting_structure": "a calculated one from the Open Quantum Materials Database"}, "ground_state": {"method": "r²SCAN+U+rVV10", "program": "dft", "energy_above_hull_meV_per_atom": 45, "band_gap_eV": 2.97, "magnetic_order": "antiferromagnetic"}, "run_times": {"this_property": ["HSE06 single point with band energies (18 atoms, 32 k-points, bands at 2 k-points, spin-polarised): 62 s on 16 vCPUs (AMD EPYC)."]}}